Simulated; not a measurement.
{"formula": "Y2SiO5", "space_group": "Pnma", "property": "lattice thermal conductivity", "of": {"temperature_K": 600}, "method": {"name": "the phonons' Boltzmann equation with three-phonon, four-phonon and isotope scattering, and wave-like tunnelling between branches, on forces from r²SCAN", "program": "The DFT code, phono3py 4.13 and FourPhonon 1.3, with our own scripts for the force constants", "known_error": "In our tests near 300 K, some in PBEsol, crystals that were too anharmonic for this method or had imaginary modes came out at 0.3 to 4 times the measured value."}, "notes": ["The crystal is taken as perfectly ordered, and any mixing of its elements on one kind of site, as in a solid solution, would usually lower the conductivity, and greatly if their masses differ widely.", "An element's sites are numbered in the order in which the structure lists them.", "Wavevectors q are in the reciprocal axes of the conventional cell.", "The remaining notes are on the crystal's structure and ground state.", "The gap in r²SCAN is typically 20 to 30% too narrow, by our tests."], "caution": "Some of these results are doubtful; see the notes after them.", "values": {"conductivity_W_per_m_K": null}, "structure": {"cell": {"a": 10.12, "b": 3.651, "c": 10.704}, "sites": [["Y", "4c", 0.0999, 0.25, 0.214], ["Y", "4c", 0.1395, 0.25, 0.5527], ["Si", "4c", 0.1827, 0.25, 0.8719], ["O", "4c", 0.0249, 0.25, 0.8436], ["O", "4c", 0.2228, 0.25, 0.0247], ["O", "4c", 0.2662, 0.25, 0.7342], ["O", "4c", 0.2772, 0.25, 0.3744], ["O", "4c", 0.4902, 0.25, 0.1055]], "relaxed_in": "r²SCAN", "starting_structure": "a calculated one from the Alexandria database"}, "ground_state": {"method": "r²SCAN", "program": "dft", "energy_above_hull_meV_per_atom": 80, "magnetic_order": "none"}, "notes_on_the_results": {"notes": ["The conductivity isn't settled, since at 600 K the calculated widths of its phonons are on average 30.7% of their frequencies, counting none as over 100%, and we trust this perturbation theory only up to 8%. Without four-phonon scattering, whose calculated rates are unsure once they are so high, the mean width would be 20.3%. The fitted force constants give no imaginary phonon.", "The solution itself came to 1.42 W/(m K), as a mean over directions. That and the figures below may be far off, and count as no values. In our tests, crystals that were too anharmonic mostly came out at 0.4 to 0.9 times their measured conductivities, but CuI at 4 times. The force constants were fitted to the forces in 46 randomly displaced supercells, with Born charges found by perturbation theory with r²SCAN.", "By direction, the solution came to 1.35 W/(m K) along a, 1.76 along b and 1.14 along c. These values by direction aren't settled, since the mesh of phonons is too coarse for them.", "The heat capacity is 3.05 MJ/(m³ K). In displacements as large as classical thermal motion's, the cubic forces are 18% of the harmonic ones. The strongest bonds set that figure, which says little of a loosely held atom. Over all the modes, most of which carry little heat, the phonons' widths are on average 30.7% of their frequencies, and would be 20.3% without four-phonon scattering. Four-phonon collisions make 26% of the scattering of those that carry the heat.", "Half of the heat is carried by phonons below 78 cm⁻¹, and nine tenths below 666, in a spectrum that reaches 1012. Half is carried by free paths of over 3.4 nm, in modes that hold 0.22% of the heat capacity. Half is carried by phonons that are faster than 3.9 km/s, and half by those that live longer than 0.94 ps. These medians follow whichever modes still carry the heat, so more scattering can raise them.", "By frequency, in steps of 100 cm⁻¹ from zero, the shares of the heat are 56, 17, 5, 3, 4, 4, 2, 1 and 5%, with 4% above 900. By branch, counted from the lowest at each wavevector, the first 6 carry 28, 12, 14, 1, 1 and 1%, and the other 90 together 42%.", "These are the 8 modes with the largest shares of the heat on this mesh of 165 wavevectors, each with its number of equivalent wavevectors, its frequency, speed and lifetime, and their joint share: branch 3 at q = (1/5, 0, 0), ×2, 47 cm⁻¹, 6.9 km/s, 7.7 ps, 12.2%; branch 1 at q = (1/5, 0, 0), ×2, 26 cm⁻¹, 3.9 km/s, 21 ps, 10.3%; branch 1 at q = (0, 0, 1/3), ×2, 43 cm⁻¹, 4.0 km/s, 9.7 ps, 9.8%; branch 2 at q = (1/5, 1/11, 0), ×4, 46 cm⁻¹, 4.2 km/s, 2.8 ps, 3.9%; branch 11 at q = (2/5, 0, 1/3), ×4, 115 cm⁻¹, 5.3 km/s, 2.0 ps, 3.8%; branch 1 at q = (2/5, 0, 0), ×2, 51 cm⁻¹, 3.6 km/s, 6.7 ps, 2.7%; branch 2 at q = (0, 1/11, 0), ×2, 39 cm⁻¹, 4.9 km/s, 2.1 ps, 2.2%; branch 1 at q = (0, 1/11, 0), ×2, 39 cm⁻¹, 4.6 km/s, 1.8 ps, 2.0%. The modes nearest Γ also stand for the longer waves that the mesh misses, so their shares, and those of the lowest frequencies, depend on the mesh. The four-phonon rates are sampled at random, so the lifetime and share of a mode that is scattered mostly that way can be far off.", "It would be 33% higher without four-phonon scattering, the same with one isotope of each element, and 1% lower by relaxation times, which treat every collision as resisting the flow. Tunnelling between modes gives 66% of it, or 0.93 W/(m K), which is left out of the shares of the heat above. Our own correction for the longest sound waves, which phono3py's mesh samples poorly, gives 5% of the conductivity. In grains of 100 nm, whose walls scatter every phonon, it is 1.34 W/(m K), or 94% as much. Of the heat in those grains, tunnelling aside, half is carried below 108 cm⁻¹ and nine tenths below 810, and the lowest three branches carry 46%. Tunnelling isn't calculated again for the mean values without four-phonon scattering, with one isotope of each element and in grains, but is held at 0.93 W/(m K).", "By the fitted force constants, the lowest optical mode at Γ is 71 cm⁻¹, moving the atoms mostly along b, with 78% of its kinetic energy on Si, 11% on Y (10% on Y1) and 11% on O; and the lowest mode of the waves that double the cell, at q = (1/2, 0, 1/2), is 57 cm⁻¹, moving the atoms mostly along b, with 83% of its kinetic energy on Si.", "At 600 K its phonons are strongly damped. Heat then also shifts their frequencies, which is left out, and can change the value by a third or more.", "A separate calculation of its harmonic spectrum, by frozen waves, found no imaginary mode at its own wavevectors.", "The remaining notes are on the crystal's structure and ground state.", "The crystal lies 80 meV per atom above another structure of this formula, a measured one (COD 1542007) in space group C2/c."]}, "run_times": {"this_property": ["Drawing of randomly displaced supercells: 3 s on 4 vCPUs (AMD EPYC).", "r²SCAN single point, 50 runs: from 11 s (160 atoms, 1 k-point) to 50 s (160 atoms, 2×2×2 k-mesh) on 16 vCPUs, summing to 18 min.", "r²SCAN DFPT permittivity and Born charges with their ground state (32 atoms, 32 k-points, further k-points of its own for the field's response): 28 s on 16 vCPUs (AMD EPYC).", "phono3py and FourPhonon, phonon Boltzmann transport with three-phonon scattering and randomly sampled four-phonon processes, after a fit of force constants to given forces (32 atoms, 165 three-phonon q-points): 9.3 min on 16 vCPUs (AMD EPYC).", "Together these used 7.4 vCPU-hours."]}}